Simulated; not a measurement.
{"property": "formation energy and charge levels of a defect in a 2D semiconductor or insulator", "host": "monolayer WS₂ (2H) under 4% biaxial tension", "formula": "WS2", "defect": "Hf on a site of W", "symbol": "Hf_W", "series": ["Atoms on a site of W, in monolayer WS₂ under 4% biaxial tension, with what is put in changing", "Hf_W in monolayer WS₂, with the biaxial strain changing"], "method": "Plane-wave PAW DFT in our DFT code, on a free-standing monolayer that repeats only in its plane, with no symmetry and no vibrations. r²SCAN+rVV10 made 56 rough relaxations in a cell of 48 sites at one k-point, from different sites, remade bonds, random moves and net spins, and from the lowest neutral shapes among 120 relaxations in a learned potential. The search had no starts from the learned potential PET-MAD. In 3,051 other cases its starts gave a neutral form over 0.1 eV (4% of a typical gap) below the other first starts' in 1.0%, and such a form of another defect in 2.4%. That test covered only neutral states. r²SCAN+rVV10 relaxed the lowest few at each charge in the main cell of 108 sites at Γ, and HSE06, which has no dispersion here, relaxed the lowest few of those, and each charge's shape at the next. r²SCAN+rVV10 also tried HSE06's lowest. rev-vdW-DF2 relaxed only r²SCAN+rVV10's lowest, or failing that HSE06's. Each of these three functionals has its own lattice, which is strained and held. Forces were brought under 0.025 eV/Å. The charges from −2 to +2 were tried. The screened hybrid is a single point on HSE06's structure. It is r²SCAN with a share of exact exchange that follows the sheet's calculated screening, from 6% at short range to 100% at long range. Spin–orbit coupling is only in the values that name it, which are single points with any moment along the normal. Each listed charge's lowest state in the main cell was tested by our DFT code's search for lower electronic states. A charged cell is corrected to a lone defect by our own form of the dielectric-slab correction (after Komsa and others, Phys. Rev. X 4, 031044), with r²SCAN+rVV10's static polarisabilities and the far atoms' potentials.", "lab_check_and_known_error": "This kind missed its lab check for levels, sites and ionisation energies, and passed it for the type of doping. The levels were measured by tunnelling in Mo and W dichalcogenides on substrates, while these sheets are free, and are themselves uncertain by 0.1 to 0.35 eV. With spin–orbit shifts added, HSE06's one-electron levels missed 21 measured depths by 0.30 eV on average (14% of the gap, against a mark of 10%), mostly by being shallower, and ordered 87% of clearly different pairs rightly. Its charge transition levels missed 12 by 0.29 eV (15%), the screened hybrid's by 0.27 (14%), and both ordered only 55% rightly. HSE06 had the measured type of doping in 24 of 26 cases, and the site, shape or spin in 10 of 14, some of them measured on thicker crystals, and two hosts' ionisation energies missed by 3% on average. Before doubtful measurements were set aside those were 25 of 29, 10 of 15 and, for three hosts, 6%. No formation energy was checked against a measurement. In r²SCAN+rVV10, and mostly in Mo and W dichalcogenides, a cell about twice as large moved formation energies and levels by 0.02 eV on average (under 1% of the mean energy or gap), though a shallow carrier's can move by 0.2. In that functional VASP repeated 49 formation energies to 0.02 eV on average (0.7% of their mean size), and 99 levels to under 0.01 eV (0.3% of the gap). In 59 cases from across this kind, a search with three times the starts found an HSE06 state that was over 0.1 eV lower (4% of a typical gap) at 10 of 195 charges, by up to 0.85 eV, though at none in a Mo or W dichalcogenide.", "definitions": "A defect counts as named while its guests stay near their sites and no other atom leaves its own by most of a bond. Other defects of the same atoms, such as swaps, weren't searched in full. Charge transition levels are thermodynamic, between the lowest shapes and spins found at each charge, and include the weakly screened energy of charging a sheet in vacuum. Of the band gaps, only the screened hybrid's and G₀W₀'s have that energy too, so a level just beyond another method's edge (a negative depth) can be inside a free sheet's gap. The screened hybrid's depths can be a few tenths of an eV too large, as its gap is mostly wider than G₀W₀'s and lacks spin–orbit coupling. A substrate or a dielectric would narrow the gap, and make donors and acceptors shallower. A carrier spreads over the cell if its mean weight on the outer half of the atoms is over 60% of that on all. A charge that is only such a carrier isn't counted, and a method that doesn't hold a charge has no value for its levels. A defect that is positive at mid-gap acts as a donor, and one that is negative as an acceptor, while a neutral one may still be a deep trap. There two charges are given where a level lies within 0.1 eV, and a neutral defect's spread carrier counts as given up. The screening length is 2π times the in-plane polarisability. One-electron levels are Kohn–Sham eigenvalues above that method's valence band, aligned by the far atoms with no charge correction. They're among the ten bands on either side of the last filled one, less those that spread over the cell. Without spin or spin–orbit coupling each holds two electrons. HSE06's solid reservoirs have r²SCAN+rVV10's cells, which are scaled to its own minimum unless they hold layers, chains or molecules. In a limit that is rich in one of the host's elements, the monolayer sets the other's, and no further compound is considered. A method in which the monolayer is unstable against its elements has no such limits. Heights count from the bent sheet, and nearest atoms are in Å from the defect's middle, with z along the normal. Moments are Hirshfeld's. A small v is a vacancy.", "notes": ["At the charge +2, r²SCAN+rVV10 didn't hold a further hole at the defect.", "At the charge +1, r²SCAN+rVV10 didn't hold a further hole at the defect."], "host_values": {"lattice_constants_Å": {"HSE06": [3.285], "r²SCAN+rVV10": [3.297], "rev-vdW-DF2": [3.3]}, "bonds_in_HSE06_Å": {"W–S": [2.43]}, "band_gap_eV": {"HSE06": 1.38, "screened hybrid": 1.91, "r²SCAN+rVV10": 1.02, "rev-vdW-DF2": 1.01, "r²SCAN+rVV10 with spin–orbit coupling": 0.99}, "valence_band_from_the_vacuum_eV": {"HSE06": -5.89, "screened hybrid": -6.17, "r²SCAN+rVV10": -5.69, "rev-vdW-DF2": -5.74, "r²SCAN+rVV10 with spin–orbit coupling": -5.67}, "static_screening_length_in_r²SCAN+rVV10_Å": 41.2, "formation_energy_eV_per_formula_unit": {"HSE06": -2.58, "r²SCAN+rVV10": -2.39, "rev-vdW-DF2": -2.34}}, "formation_energy_when_neutral_eV": {"from hcp Hf and bcc W": {"HSE06": -1.6, "r²SCAN+rVV10": -1.91, "rev-vdW-DF2": -1.58}, "on the two limits": "They are lower bounds, since a guest's own compounds with the host's elements may form first, which can raise them by several eV.", "W-rich, with Hf from hcp Hf": {"HSE06": -1.6, "r²SCAN+rVV10": -1.91, "rev-vdW-DF2": -1.58}, "S-rich, with Hf from hcp Hf": {"HSE06": -4.18, "r²SCAN+rVV10": -4.3, "rev-vdW-DF2": -3.92}}, "charge_with_the_Fermi_level_at_mid_gap": {"HSE06": "0 or -1", "screened hybrid": "0 or -1", "r²SCAN+rVV10": "0 or -1", "rev-vdW-DF2": "0 or -1"}, "charges_stable_within_the_gap": {"HSE06": [0, -1], "screened hybrid": [0, -1]}, "charge_transition_levels": [{"transition": "(0/-1)", "from_the_vacuum_eV": {"HSE06": -5.22, "screened hybrid": -5.21, "r²SCAN+rVV10": -5.12, "rev-vdW-DF2": -5.16, "r²SCAN+rVV10 with spin–orbit coupling": -5.11}, "above_the_valence_band_eV": {"HSE06": 0.67, "screened hybrid": 0.96, "r²SCAN+rVV10": 0.57, "rev-vdW-DF2": 0.58, "r²SCAN+rVV10 with spin–orbit coupling": 0.56}, "below_the_conduction_band_eV": {"HSE06": 0.71, "screened hybrid": 0.95, "r²SCAN+rVV10": 0.45, "rev-vdW-DF2": 0.43, "r²SCAN+rVV10 with spin–orbit coupling": 0.42}}, {"transition": "(-1/-2)", "from_the_vacuum_eV": {"HSE06": -4.24, "screened hybrid": -4.23, "r²SCAN+rVV10": -4.19, "rev-vdW-DF2": -4.24, "r²SCAN+rVV10 with spin–orbit coupling": -4.18}, "above_the_valence_band_eV": {"HSE06": 1.65, "screened hybrid": 1.93, "r²SCAN+rVV10": 1.5, "rev-vdW-DF2": 1.5, "r²SCAN+rVV10 with spin–orbit coupling": 1.49}, "below_the_conduction_band_eV": {"HSE06": -0.27, "screened hybrid": -0.03, "r²SCAN+rVV10": -0.49, "rev-vdW-DF2": -0.49, "r²SCAN+rVV10 with spin–orbit coupling": -0.51}}], "agreement_of_the_methods": "HSE06, r²SCAN+rVV10 and rev-vdW-DF2 agree on the sign of the formation energy from the elements, and span 0.33 eV, or 17% of the largest. HSE06, screened hybrid, r²SCAN+rVV10 and rev-vdW-DF2 agree on its charge at mid-gap, though a level lies close to there. From the vacuum, the 4 functionals' (0/-1) levels span 0.10 eV, or 7% of HSE06's gap. From the vacuum, the 4 functionals' (-1/-2) levels span 0.05 eV, or 4% of HSE06's gap.", "states": [{"charge": 0, "method": "HSE06", "net_spin_μB": 0, "structure": "One Hf lies on a site of W, with 6 S at 2.55 Å and 6 W at 3.36 Å.", "Bader_charges_e": ["Hf +2.04"], "one_electron_levels_in_the_gap_eV": {"HSE06": ["0.44: empty, 53% on W, 38% on S, 9% on Hf"], "r²SCAN+rVV10 with spin–orbit coupling": ["0.22 (×2): empty"]}, "nearest_atoms": ["Hf 0.00 0.00 0.00", "S 1.77 -1.02 -1.52", "S 0.00 2.05 1.52", "S 0.00 2.05 -1.52", "S 1.77 -1.02 1.52", "S -1.77 -1.02 1.52", "S -1.77 -1.02 -1.52", "W -1.65 2.93 0.00", "W 1.71 -2.89 0.00", "W 3.36 -0.03 0.00", "W 1.65 2.93 0.00", "W -3.36 -0.03 0.00", "W -1.71 -2.89 0.00"], "next_states_found": [{"higher_by_eV": {"HSE06": 0.26}, "net_spin_μB": 2, "structure": "One Hf lies on a site of W, with 6 S at 2.54 (×4) and 2.56 (×2) Å and 6 W at 3.32 (×2), 3.37 (×2) and 3.41 (×2) Å."}]}, {"charge": -1, "method": "HSE06", "net_spin_μB": 1, "structure": "One Hf lies on a site of W, with 6 S at 2.55 Å and 6 W at 3.35 Å.", "largest_moments_μB": ["W 0.11", "W 0.11", "W 0.11", "W 0.11", "W 0.11", "W 0.11", "Hf 0.10"], "Bader_charges_e": ["Hf +2.03"], "one_electron_levels_in_the_gap_eV": {"HSE06": ["0.20: up, filled, 54% on W, 39% on S, 7% on Hf", "0.69: down, empty, 53% on W, 38% on S, 9% on Hf"], "r²SCAN+rVV10 with spin–orbit coupling": ["0.20: filled", "0.40: empty"]}, "charge_correction_eV": 0.73, "nearest_atoms": ["Hf 0.00 0.00 0.00", "S 0.00 2.03 -1.53", "S 1.76 -1.02 1.53", "S 1.76 -1.02 -1.53", "S -1.76 -1.02 -1.53", "S -1.76 -1.02 1.53", "S 0.00 2.03 1.53", "W 1.69 -2.89 0.00", "W 3.35 -0.02 0.00", "W 1.66 2.91 0.00", "W -3.36 -0.02 0.00", "W -1.70 -2.89 0.00", "W -1.66 2.92 0.00"]}, {"charge": -2, "method": "HSE06", "net_spin_μB": 0, "structure": "One Hf lies on a site of W, with 6 S at 2.54 Å and 6 W at 3.35 Å.", "Bader_charges_e": ["Hf +2.02"], "one_electron_levels_in_the_gap_eV": {"HSE06": ["0.44: filled, 53% on W, 39% on S, 8% on Hf"], "r²SCAN+rVV10 with spin–orbit coupling": ["0.06 (×2): filled", "0.41 (×2): filled"]}, "charge_correction_eV": 2.93, "nearest_atoms": ["Hf 0.00 0.00 0.00", "S 0.00 2.01 -1.54", "S 1.75 -1.01 -1.54", "S -1.74 -1.01 -1.54", "S 0.00 2.01 1.55", "S 1.74 -1.01 1.55", "S -1.75 -1.01 1.55", "W 1.68 -2.89 0.00", "W 1.67 2.90 0.00", "W -1.67 2.90 0.00", "W 3.35 -0.01 0.00", "W -3.35 -0.01 0.00", "W -1.68 -2.89 0.00"]}], "run_times": ["r²SCAN+rVV10 single point in our DFT code (48 atoms): 14 s on 4 vCPUs (AMD EPYC).", "r²SCAN+rVV10 rough relaxations of the search, up to eight in turn, in our DFT code, 14 runs (48 atoms): 43 to 1,304 s each on 4 vCPUs (AMD EPYC 9755).", "relaxations with a learned potential, and not DFT (48 atoms): 3 s on one shared H100.", "r²SCAN+rVV10 single point in our DFT code, 5 runs (108 atoms): 31 to 112 s each on 16 vCPUs (AMD EPYC, AMD EPYC 9755, Intel Xeon).", "r²SCAN+rVV10 relaxation in our DFT code, 6 runs (108 atoms): 53 to 194 s each on 16 vCPUs (AMD EPYC 9755, Intel Xeon 6975P-C).", "HSE06 single point in our DFT code (108 atoms): 100 s on 16 vCPUs (AMD EPYC).", "HSE06 relaxation in our DFT code, 5 runs (108 atoms): 11 to 26 s each on one H100.", "HSE06 search for a lower electronic state in our DFT code, 3 runs (108 atoms): 39 to 50 s each on one H100.", "r²SCAN+rVV10 search for a lower electronic state in our DFT code, 3 runs (108 atoms): 316 to 497 s each on 16 vCPUs (AMD EPYC 9755).", "screened hybrid single point in our DFT code (108 atoms): 735 s on 16 vCPUs (AMD EPYC).", "screened hybrid single point with a search for a lower electronic state in our DFT code, 3 runs (108 atoms): 34 to 90 s each on one H100.", "rev-vdW-DF2 single point in our DFT code (108 atoms): 43 s on 16 vCPUs (Intel Xeon).", "rev-vdW-DF2 relaxation with a search for a lower electronic state in our DFT code, 3 runs (108 atoms): 66 to 242 s each on 16 vCPUs (AMD EPYC 9755).", "r²SCAN+rVV10 spin–orbit single point in our DFT code (108 atoms): 14 s on one H100.", "r²SCAN+rVV10 spin–orbit single point with a search for a lower electronic state in our DFT code, 3 runs (108 atoms): 20 to 32 s each on one H100."]}